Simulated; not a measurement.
{"formula": "Fe2(SeO3)3", "space_group": "P6_3/m", "property": "formation and cohesive energy", "units": {"formation energy": "eV per atom", "cohesive energy": "eV per atom"}, "notes": ["The measured volume is a single paper's, mostly at room temperature, and other papers' can differ from it by 1 or 2%.", "These energies are for 0 K, without zero-point motion, and without spin–orbit coupling unless their method names it.", "The starting structure is a measured one from the Crystallography Open Database, with 28 atoms in the primitive cell.", "The ground states with a U are in r²SCAN+U (U = 2.5 eV on Fe) and PBE+U (U = 3.5 eV on Fe).", "Each ground state has the lowest of a few collinear magnetic orders, which needn't be the real crystal's.", "A method without structure_from relaxed the crystal itself. Its time sums all of its runs on this crystal, with any search of magnetic orders. A method with structure_from starts from that ground state, whose runs its time leaves out, and so does one with relaxed_again_from, which then relaxes the crystal by its own method. Runs on elements and free atoms, which many crystals share, are mostly left out too. Machines differ, so like runs' times can differ severalfold. K-points are counted before symmetry."], "caution": "Some of these results are doubtful; see the notes after them.", "calculated": {"learned potentials": [{"method": "PET-OMATPES (a learned potential that was trained on r²SCAN), at its own relaxed structure and not DFT's", "program": "UPET 0.3.1; MACE 0.3.16; ASE 3.30", "values": {"formation energy": -1.083}, "vCPU_hours": 0.81, "longest_run": "The learned potentials MACE-MPA-0, PET-MAD, PET-OMat and PET-OMATPES, relaxation in each (92 atoms): 2.4 min on 4 vCPUs (Intel Xeon)"}], "the local density approximation": [{"method": "LDA", "program": "our DFT code", "notes": ["The ground state's runs didn't search the filling of the open d or f shell, so a state of lower energy, perhaps with a gap, may have been missed.", "Its PAW files were made for PBE, and in tests two programs' LDA formation energies typically differed by 0.01 eV per atom, and by 0.02 in oxides."], "values": {"formation energy": -1.113}, "volume_above_measured_percent": -12.6, "magnetic_order": "ferromagnetic", "vCPU_hours": 16, "longest_run": "Our DFT code, LDA single point, with its SCF unconverged (56 atoms, 48 k-points, spin-polarised, light settings): 80 min on 4 vCPUs (Intel Xeon)"}], "GGAs": [{"method": "BLYP", "program": "our DFT code", "values": {"formation energy": -0.927}, "volume_above_measured_percent": 16.0, "magnetic_order": "antiferromagnetic", "vCPU_hours": 2.0, "longest_run": "Our DFT code, BLYP single point (28 atoms, 36 k-points, spin-polarised, light settings): 59 s on 4 vCPUs (Intel Xeon)"}, {"method": "PBE", "program": "VASP 6.6.1", "values": {"formation energy": -0.908}, "volume_above_measured_percent": 9.7, "magnetic_order": "antiferromagnetic"}, {"method": "PBE", "program": "our DFT code", "values": {"formation energy": -0.914}, "volume_above_measured_percent": 9.4, "magnetic_order": "antiferromagnetic", "vCPU_hours": 2.0, "longest_run": "Our DFT code, PBE single point (28 atoms, 36 k-points, spin-polarised, light settings): 66 s on 4 vCPUs (Intel Xeon)"}, {"method": "PBEsol", "program": "our DFT code", "values": {"formation energy": -0.948}, "volume_above_measured_percent": 1.1, "magnetic_order": "antiferromagnetic", "vCPU_hours": 1.8, "longest_run": "Our DFT code, PBEsol single point (56 atoms, 32 k-points, spin-polarised, light settings): 36 s on 16 vCPUs (AMD EPYC)", "notes_on_the_results": {"notes": ["Its formation energy is from hcp Fe (space group P6_3/mmc, antiferromagnetic in PBEsol, unlike the real metal; PBEsol puts this form 37 meV per atom lower than bcc Fe), trigonal Se (space group P3_121) and O₂ molecules."]}}, {"method": "PBEsol", "program": "VASP 6.6.1", "values": {"formation energy": -0.945}, "volume_above_measured_percent": 1.3, "magnetic_order": "antiferromagnetic, undecided", "notes_on_the_results": {"notes": ["Its formation energy is from hcp Fe (space group P6_3/mmc, antiferromagnetic in PBEsol, unlike the real metal; PBEsol puts this form 36 meV per atom lower than bcc Fe), trigonal Se (space group P3_121) and O₂ molecules."]}}, {"method": "revPBE", "program": "our DFT code", "values": {"formation energy": -0.8}, "volume_above_measured_percent": 16.6, "magnetic_order": "antiferromagnetic", "vCPU_hours": 2.4, "longest_run": "Our DFT code, revPBE single point (28 atoms, 36 k-points, spin-polarised, light settings): 74 s on 4 vCPUs (Intel Xeon)"}, {"method": "RPBE", "program": "our DFT code", "values": {"formation energy": -0.803}, "volume_above_measured_percent": 18.1, "magnetic_order": "antiferromagnetic", "vCPU_hours": 2.0, "longest_run": "Our DFT code, RPBE single point (28 atoms, 36 k-points, spin-polarised, light settings): 63 s on 4 vCPUs (Intel Xeon)"}], "GGAs with dispersion forces": [{"method": "BEEF-vdW", "program": "VASP 6.6.1", "values": {"formation energy": -0.923}, "volume_above_measured_percent": 10.1, "magnetic_order": "antiferromagnetic"}, {"method": "optB88-vdW", "program": "VASP 6.6.1", "values": {"formation energy": -1.04}, "volume_above_measured_percent": 1.2, "magnetic_order": "antiferromagnetic"}, {"method": "PBE+D3", "program": "our DFT code", "caution": "Some of these results are doubtful; see the notes after them.", "values": {"formation energy": -0.947}, "volume_above_measured_percent": 2.1, "magnetic_order": "antiferromagnetic", "vCPU_hours": 1.9, "longest_run": "Our DFT code, PBE+D3 single point (28 atoms, 4×4×4 k-mesh, spin-polarised, light settings): 65 s on 4 vCPUs (Intel Xeon)"}, {"method": "rev-vdW-DF2", "program": "VASP 6.6.1", "values": {"formation energy": -0.986}, "volume_above_measured_percent": 0.8, "magnetic_order": "antiferromagnetic, undecided"}, {"method": "revPBE+D3", "program": "our DFT code", "caution": "Some of these results are doubtful; see the notes after them.", "values": {"formation energy": -0.878}, "volume_above_measured_percent": 0.9, "magnetic_order": "antiferromagnetic", "vCPU_hours": 2.3, "longest_run": "Our DFT code, revPBE+D3 single point (28 atoms, 4×4×4 k-mesh, spin-polarised, light settings): 89 s on 4 vCPUs (Intel Xeon)"}, {"method": "rVV10", "program": "VASP 6.6.1", "values": {"formation energy": -1.001}, "volume_above_measured_percent": 2.4, "magnetic_order": "antiferromagnetic, undecided"}, {"method": "vdW-DF-cx", "program": "VASP 6.6.1", "values": {"formation energy": -0.952}, "volume_above_measured_percent": -0.2, "magnetic_order": "antiferromagnetic, undecided"}, {"method": "vdW-DF2", "program": "VASP 6.6.1", "values": {"formation energy": -1.047}, "volume_above_measured_percent": 9.6, "magnetic_order": "antiferromagnetic"}, {"method": "vdW-DF3-opt2", "program": "VASP 6.6.1", "values": {"formation energy": -1.013}, "volume_above_measured_percent": -0.3, "magnetic_order": "antiferromagnetic, undecided"}, {"method": "BEEF-vdW, with its ensemble's spread", "program": "VASP 6.6.1", "relaxed_again_from": "r²SCAN+U", "magnetic_order_of_its_ground_state": "antiferromagnetic", "uncertainty_of_the_calculation": {"formation energy": 0.16}, "values": {"formation energy": -0.923}}], "meta-GGAs": [{"method": "LAK", "program": "VASP 6.6.1", "values": {"formation energy": -1.205}, "volume_above_measured_percent": 2.9, "magnetic_order": "antiferromagnetic"}, {"method": "revTPSS", "program": "VASP 6.6.1", "notes": ["In our tests this functional took one or more elements, which it isn't run on, to energies that seem too low by over 0.1 eV per atom. A compound could do the same."], "values": {"formation energy": -0.889}, "volume_above_measured_percent": 4.8, "magnetic_order": "antiferromagnetic"}, {"method": "r²SCAN", "program": "our DFT code", "values": {"formation energy": -1.103, "cohesive energy": 4.14}, "volume_above_measured_percent": 2.0, "magnetic_order": "antiferromagnetic", "vCPU_hours": 1.6, "longest_run": "Our DFT code, r²SCAN single point (28 atoms, 5×5×5 k-mesh, spin-polarised): 98 s on 4 vCPUs (Intel Xeon Platinum 8488C)"}, {"method": "r²SCAN", "program": "VASP 6.6.1", "values": {"formation energy": -1.11, "cohesive energy": 4.12}, "volume_above_measured_percent": 1.8, "magnetic_order": "antiferromagnetic"}, {"method": "r²SCAN+D3", "program": "our DFT code", "caution": "Some of these results are doubtful; see the notes after them.", "values": {"formation energy": -1.117}, "volume_above_measured_percent": -0.6, "magnetic_order": "antiferromagnetic", "vCPU_hours": 1.9, "longest_run": "Our DFT code, r²SCAN+D3 single point (28 atoms, 3×3×3 k-mesh, spin-polarised, light settings): 63 s on 4 vCPUs (Intel Xeon)"}, {"method": "r²SCAN+D4", "program": "our DFT code", "values": {"formation energy": -1.14}, "volume_above_measured_percent": -0.8, "magnetic_order": "antiferromagnetic", "vCPU_hours": 2.0, "longest_run": "Our DFT code, r²SCAN+D4 single point (28 atoms, 3×3×3 k-mesh, spin-polarised, light settings): 67 s on 4 vCPUs (Intel Xeon)"}, {"method": "r²SCAN+rVV10", "program": "our DFT code", "values": {"formation energy": -1.14, "cohesive energy": 4.25}, "volume_above_measured_percent": -1.8, "magnetic_order": "antiferromagnetic", "vCPU_hours": 1.9, "longest_run": "Our DFT code, r²SCAN+rVV10 single point with band energies (28 atoms, 5×5×5 k-mesh, bands at 58 k-points, spin-polarised): 50 s on 16 vCPUs (Intel Xeon)"}], "functionals with a Hubbard U": [{"method": "PBE+U", "program": "our DFT code", "is_fitted_to_such_measurements": true, "notes": ["The reference energies of O₂, F₂, Cl₂ and each metal with a U, and most values of U, were fitted to measured formation enthalpies, which may have included this crystal's."], "values": {"formation energy": -1.299}, "volume_above_measured_percent": 10.0, "magnetic_order": "antiferromagnetic", "vCPU_hours": 2.1, "longest_run": "Our DFT code, PBE+U single point (56 atoms, 32 k-points, spin-polarised, light settings): 62 s on 16 vCPUs (AMD EPYC)"}, {"method": "r²SCAN+U", "program": "our DFT code", "is_fitted_to_such_measurements": true, "notes": ["The reference energies of O₂, F₂, Cl₂ and each metal with a U, and most values of U, were fitted to measured formation enthalpies, which may have included this crystal's."], "values": {"formation energy": -1.184}, "volume_above_measured_percent": 2.4, "magnetic_order": "antiferromagnetic", "vCPU_hours": 1.9, "longest_run": "Our DFT code, r²SCAN+U single point with band energies (28 atoms, 5×5×5 k-mesh, bands at 71 k-points, spin-polarised): 57 s on 16 vCPUs (AMD EPYC)"}], "hybrid functionals": [{"method": "B3LYP", "program": "our DFT code", "values": {"formation energy": -1.109}, "volume_above_measured_percent": 9.9, "magnetic_order": "antiferromagnetic", "vCPU_hours": 7.5, "longest_run": "Our DFT code, B3LYP single point with band energies (28 atoms, 3×3×3 k-mesh, bands at 3 k-points, spin-polarised): 2.9 min on 16 vCPUs (Intel Xeon)"}, {"method": "HSE06", "program": "our DFT code", "values": {"formation energy": -1.105}, "volume_above_measured_percent": 5.1, "magnetic_order": "antiferromagnetic", "vCPU_hours": 8.1, "longest_run": "Our DFT code, HSE06 single point with band energies (28 atoms, 3×3×3 k-mesh, bands at 4 k-points, spin-polarised): 2.8 min on 16 vCPUs (Intel Xeon)"}, {"method": "HSE06+D3", "program": "our DFT code", "caution": "Some of these results are doubtful; see the notes after them.", "values": {"formation energy": -1.117}, "volume_above_measured_percent": -1.2, "magnetic_order": "antiferromagnetic", "vCPU_hours": 7.2, "longest_run": "Our DFT code, HSE06 single point with band energies (28 atoms, 3×3×3 k-mesh, bands at 3 k-points, spin-polarised): 2.1 min on 16 vCPUs (Intel Xeon)"}, {"method": "HSEsol", "program": "our DFT code", "values": {"formation energy": -1.153}, "volume_above_measured_percent": -0.2, "magnetic_order": "antiferromagnetic", "vCPU_hours": 18, "longest_run": "Our DFT code, HSEsol relaxation (28 atoms, 3×3×3 k-mesh, spin-polarised, 7 steps): 10 min on 32 vCPUs (AMD EPYC)"}, {"method": "PBE0", "program": "our DFT code", "values": {"formation energy": -1.109}, "volume_above_measured_percent": 4.9, "magnetic_order": "antiferromagnetic", "vCPU_hours": 7.3, "longest_run": "Our DFT code, PBE0 relaxation (28 atoms, 3×3×3 k-mesh, spin-polarised, 6 steps): 2.5 min on 32 vCPUs (AMD EPYC)"}, {"method": "r²SCAN0", "program": "our DFT code", "values": {"formation energy": -1.237}, "volume_above_measured_percent": 0.6, "magnetic_order": "antiferromagnetic", "vCPU_hours": 8.1, "longest_run": "Our DFT code, r²SCAN0 single point with band energies (28 atoms, 3×3×3 k-mesh, bands at 3 k-points, spin-polarised): 3.1 min on 16 vCPUs (AMD EPYC)"}, {"method": "r²SCANh", "program": "our DFT code", "values": {"formation energy": -1.155}, "volume_above_measured_percent": 1.4, "magnetic_order": "antiferromagnetic", "vCPU_hours": 6.0, "longest_run": "Our DFT code, r²SCANh relaxation (28 atoms, 3×3×3 k-mesh, spin-polarised, 5 steps): 1.9 min on 32 vCPUs (AMD EPYC)"}]}, "without_a_value": [{"methods": ["AM05 in VASP"], "why": "It ran, and gave no value of this that we count. Its report says: Elemental O couldn't be calculated in AM05, so there is no formation energy."}, {"methods": ["optB86b-vdW in VASP"], "why": "It ran, and gave no value of this that we count. Its report says: Elemental Fe couldn't be calculated in optB86b-vdW, so there is no formation energy."}, {"methods": ["r²SCAN in ABINIT"]}, {"methods": ["SCAN in VASP"], "why": "Our set-up doesn't run it."}, {"methods": ["r²SCAN-L in VASP"], "why": "Our set-up doesn't run it."}, {"methods": ["OFR2 in VASP"], "why": "Our set-up doesn't run it."}, {"methods": ["AFQMC on cohesion"], "why": "Our set-up doesn't run it: As it's set up here, AFQMC walks closed shells at one k-point, so it takes only an insulator without moments, and this crystal isn't one."}, {"methods": ["diffusion Monte Carlo on cohesion"], "why": "Our set-up doesn't run it: As it's set up here, diffusion Monte Carlo takes only an insulator without moments, and this crystal isn't one."}, {"methods": ["the RPA on formation and cohesion"], "why": "Our set-up doesn't run it: For the magnetic cell of this crystal, with 28 atoms in 401 Å³, one of the RPA's runs could outlast the 20 hours on 32 vCPUs that a run is given here. The time also goes by a cell's electrons and its symmetry, and is longer for a metal, a magnet or a narrow gap, which take a finer k-mesh here."}], "notes_on_the_results": {"notes_on_several_methods": [{"methods": ["PBE+D3", "revPBE+D3", "r²SCAN+D3", "HSE06+D3"], "note": "D3's coefficients change steeply with this crystal's size, which may have given it a false cell, energy, modulus or magnetic order."}]}}